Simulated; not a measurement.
{"property": "capture of carriers at a defect's level", "host": "monoclinic HfO₂", "formula": "HfO2", "space_group": "P2_1/c", "defect": "F on a site of O next to Sr on a site of Hf", "symbol": "F_O–Sr_Hf", "level": "(+1/0)", "lies_on": "site 2 of O's 2 kinds (3 Hf at a mean 2.08 Å in the crystal)", "method": "Every value is calculated by DFT, and not measured, in our plane-wave PAW DFT code. Each is under its method's name: the screened hybrid HSE06; DD-r²SCAN, which is r²SCAN with a share of 1/ε∞ = 0.22 of unscreened exact exchange; the middle-range hybrid HISS; or plain r²SCAN, whose gap is too narrow. The cell has 144 sites, on r²SCAN's lattice, with one mean-value k-point and smooth cutoffs centred on 510 eV (HSE06 and HISS) and 570 eV (DD-r²SCAN and r²SCAN). Each charge's start came from a search of many sites, shapes and spins in r²SCAN and HSE06, on an earlier build. HSE06 relaxed those starts. To find two states that a downhill path joins, one charge's structure is then given the other charge and relaxed. Each method relaxed both states at those spins, and followed each along the line through the minima, with closed shells kept unpolarised. Lower electronic states were searched for at both minima's structures, and not at the other points. The points take a looser SCF tolerance than the default, which moved a test's energy by under 0.2 meV. Where the carrier leaves its orbital on the defect, the difference of the two curves is extended as a straight line. Levels have Kumagai and Oba's correction (Phys. Rev. B 89, 195205), and count from that method's own band edges. The ions beyond the cell are added, as a second vibration that a point charge displaces, to the relaxation energies, Huang–Rhys factors, light, barriers and cross-sections. Cross-sections follow Alkauskas, Yan and Van de Walle (Phys. Rev. B 90, 075202), on each method's anharmonic curves. All take HSE06's electron–phonon coupling with the bands within 26 meV of the edge, uncorrected for the cell's charge, and a point charge's Sommerfeld factor at HSE06's harmonic mean mass. That analysis is by our own code. There is no spin–orbit coupling, dispersion term, vibrational entropy or narrowing of the gap by vibrations.", "lab_check": {"result": "This kind missed most of the marks that were set before it was compared with measurements. Only its levels passed. The figures are HSE06's, mostly for Si, Ge and GaN, and no gate oxide or silicon nitride was checked.", "levels": "Passed in HSE06 and DD-r²SCAN, and missed in the other two. 55 of 57 were found, and missed by 0.13 eV on average (10% of the gap), and by up to 0.67. DD-r²SCAN's missed by 0.13, HISS's by 0.18 and r²SCAN's by 0.28. Differences within a host missed by 0.14 eV, which is 90% of their mean size, though those over 0.2 eV had the right sign in 93% of pairs. The only three in oxides (Ga₂O₃ and ZnO) were all about 0.4 eV too shallow (34 to 71% of their depth). HSE06's gaps of GaN and AlN are 8% too narrow, and the other hybrids' 5 to 16% too wide. Oxides' gaps may be further off.", "relaxation_energies": "Missed. 20 were too large by 0.17 eV on average (53% of the measured mean), as an offset and not a factor, and the other hybrids' were larger still. In GaN about 0.07 eV of that comes from how the measured ones are defined. Changes within a host were good to 28%, and those over 0.1 eV had the right sign in 96% of pairs. Ten phonon energies were 37% too low, largely as they leave out the ions beyond the cell.", "light": "Missed. All 16 energies were too low, by 0.45 eV on average (17%; DD-r²SCAN's missed by 12% and HISS's by 11%) and by up to 1.3 in ZnO, though changes over 0.2 eV within a host all had the right sign. Ten widths in GaN were within 11% on average, but their order was unreliable.", "cross_sections": "Missed badly. 30 of 44 got a value. The 16 that release under three times their relaxation energy were off by a median factor of 10, and by up to 10⁵. The other 14 were off by a median factor of about 6,000, and by up to 10¹⁰ or more, nearly all too low, as were all 7 at attractive centres.", "barriers": "Missed. The cross-sections' own had a value for only 11, which missed by 0.02 eV on average, or as much as their size. Of the 16 classical barriers on the curves, 8 were under 0.1 eV, and the rest were 0.12 to 2.3 eV. So a high barrier or a small cross-section here doesn't show that the real capture is slow."}, "known_error": "A random sample, of 69 levels of 25 defects, was repeated in HSE06 in a cell about twice as large, at one k-point. In gaps over 2 eV the levels moved by 0.3% of the gap on average, the relaxation energies by 1.5% of their mean and the barriers by 5% of theirs. In narrower gaps those were 1.3%, 7% and 27%, the last mostly in a few cases. Cross-sections typically moved under twofold, but at worst by over 10⁵ (in Ge). By the later, fuller set of those repeats, about one in nine distances between the minima, and one in seven Huang–Rhys factors, moved by 10% or more. Searching 26 crossings in all coordinates changed their barriers by about 20% of their mean, and lowered 5 by over 0.1 eV. In a small cell, VASP's HSE06 repeated 172 sums of the two relaxation energies to 0.3% of their mean in the wider gaps, and to 0.5% in the narrower. In one more it ended in another electronic state, and was 55% higher. A barrier that rests on an extended curve is rough. Searching 61 defects again, with three times the random moves, found a lower state at 7 of their 183 stable charges (4%).", "definitions": "Q is the mass-weighted distance along the straight line from the higher charge's minimum (x = 0) to the lower's (x = 1). A charge's relaxation energy is its energy at the other's structure above its own minimum. Its phonon energy is from the cell's curvature along Q about that minimum, and its Huang–Rhys factor counts the phonons in its relaxation. A barrier on the curves is the least classical energy at which the two states meet, with the carrier at its band's edge. Tunnelling or a crossing off the line can make a real activation energy far lower, and a repulsive centre's field adds to it. Marcus's is (released − λ)²/4λ, for the mean relaxation energy λ, where the two are within twofold. A capture is inverted if it releases more than the final charge's relaxation energy. Light's energies are vertical ones, between the level and that band's edge. They're given where they lie in the gap and both charges keep the carrier on the defect, and don't show that it glows. A width is at half height, for a Gaussian. It takes one vibration along the line for all those in the cell, and so is narrower than they would give wherever soft and stiff ones both take part. A cross-section is for direct capture by many phonons alone, into one final structure, and is the coefficient over √(3kT/m), with the density-of-states mass. It leaves out capture through excited or hydrogen-like states, other vibrations, Auger capture and light, so a real one can be far larger. The carrier is taken to be in its band, though many oxides trap holes by themselves. A host's atom between the sites, with an empty site beside it, has sometimes just swung aside by about 1 Å, with its bonds whole. A small v is a vacancy.", "notes_with_values_in_HSE06_unless_they_name_another_method": ["In this host HSE06 traps a hole with no defect, about 0.11 eV from its band's edge. So a defect binds one only by as much as its level is deeper than that.", "Some of these results are doubtful; see the notes after them."], "band_gap_eV": {"HSE06": 5.72, "DD-r²SCAN": 6.58, "HISS": 6.58, "r²SCAN": 4.59}, "level_above_valence_band_eV": {"HSE06": 1.53, "DD-r²SCAN": 1.8, "HISS": 2.1, "r²SCAN": 0.53}, "distance_between_the_minima_u½Å": {"HSE06": 6.8, "DD-r²SCAN": 6.93, "HISS": 6.47, "r²SCAN": 7.01}, "longest_move_of_an_atom_Å": {"HSE06": 1.1, "DD-r²SCAN": 1.11, "HISS": 1.09, "r²SCAN": 1.13}, "part_of_each_relaxation_energy_from_ions_beyond_the_cell_eV": 0.28, "states": [{"charge": 1, "net_spin_μB": 0, "structure_in_HSE06": "One O lies between the sites, with 1 O at 1.45 Å, 2 Hf at 2.08 to 2.78 Å and 1 Sr at 2.56 Å. One Sr lies on a 7-fold site of Hf, with 1 F at 2.29 Å and 6 O at 2.29 to 2.56 Å. One F lies on a 3-fold site of O, with 2 Hf at 2.07 to 2.22 Å, 1 Sr at 2.29 Å and 2 O at 2.44 to 2.64 Å. A 3-fold site of O is empty, 1.53 Å from the O, 1.85 Å from the Sr and 2.91 Å from the F.", "relaxation_is_a_rough_one_from_an_extended_curve_in": "DD-r²SCAN, HISS and r²SCAN", "relaxation_energy_eV": {"HSE06": 2.48, "DD-r²SCAN": 3.02, "HISS": 3.54, "r²SCAN": 2.22}, "phonon_energy_meV": {"HSE06": 71, "DD-r²SCAN": 70, "HISS": 80, "r²SCAN": 61}, "Huang_Rhys_factor": {"HSE06": 34.0, "DD-r²SCAN": 42.0, "HISS": 44.0, "r²SCAN": 35.0}}, {"charge": 0, "net_spin_μB": 1, "structure_in_HSE06": "One Sr lies on a 7-fold site of Hf, with 1 F at 2.29 Å and 6 O at 2.30 to 2.46 Å. One F lies on a 3-fold site of O, with 2 Hf at 2.07 to 2.21 Å, 1 Sr at 2.29 Å and 2 O at 2.43 to 2.66 Å. Those two atoms are 2.29 Å apart.", "relaxation_energy_eV": {"HSE06": 4.05, "DD-r²SCAN": 4.27, "HISS": 4.33, "r²SCAN": 3.95}, "phonon_energy_meV": {"HSE06": 42, "DD-r²SCAN": 43, "HISS": 42, "r²SCAN": 41}, "Huang_Rhys_factor": {"HSE06": 92.0, "DD-r²SCAN": 97.0, "HISS": 100.0, "r²SCAN": 93.0}}], "electron_capture": {"reaction": "F_O–Sr_Hf(+1) + e⁻ → F_O–Sr_Hf(0)", "centre": "attractive", "energy_released_eV": {"HSE06": 4.19, "DD-r²SCAN": 4.78, "HISS": 4.48, "r²SCAN": 4.06}, "barrier_rests_on_an_extended_curve_in": "HSE06, DD-r²SCAN, HISS and r²SCAN", "barrier_on_the_curves_eV": {"HSE06": 0.0, "DD-r²SCAN": 0.0, "HISS": 0.01, "r²SCAN": 0.0}, "Marcus's_barrier_eV": {"HSE06": 0.07, "DD-r²SCAN": 0.09, "HISS": 0.02, "r²SCAN": 0.08}, "emitted_light_eV": {"HSE06": 0.14, "DD-r²SCAN": 0.5, "HISS": 0.15, "r²SCAN": 0.11}, "no_cross_section": "No usable electron–phonon coupling was obtained."}, "hole_capture": {"reaction": "F_O–Sr_Hf(0) + h⁺ → F_O–Sr_Hf(+1)", "centre": "neutral", "energy_released_eV": {"HSE06": 1.53, "DD-r²SCAN": 1.8, "HISS": 2.1, "r²SCAN": 0.53}, "Marcus's_barrier_eV": {"HSE06": 0.23, "DD-r²SCAN": 0.23, "HISS": 0.21, "r²SCAN": 0.53}, "absorbed_light_that_frees_the_carrier_eV": {"HSE06": 5.58, "DD-r²SCAN": 6.08, "HISS": 6.43, "r²SCAN": 4.48}, "doubts_on_the_cross_section": "The coupling along the line is very weak, as it is where symmetry forbids it, so other vibrations, or a band just past the edge, may carry the capture. The coupling was taken at a minimum beyond the stretch over which the curves follow one orbital, so it may be another orbital's.", "direct_multiphonon_cross_section_at_300_K_cm²": {"HSE06": "under 1e-24", "DD-r²SCAN": "under 1e-24", "HISS": "under 1e-24", "r²SCAN": "under 1e-24"}, "in_HSE06": {"coupling_eV_per_u½Å": 0.001, "coupling_taken_at": "F_O–Sr_Hf(+1)", "Sommerfeld_factor_at_300_K": 1.0}}, "agreement_between_methods": {"the_level_lies": {"in the gap's lower half": "HSE06, DD-r²SCAN, HISS and r²SCAN"}, "the_lower_barrier_on_the_curves_is": {"the electron's": "HSE06, DD-r²SCAN, HISS and r²SCAN"}, "the_electron's_capture_is": {"inverted": "HSE06, DD-r²SCAN, HISS and r²SCAN"}, "the_hole's_capture_is": {"not inverted": "HSE06, DD-r²SCAN, HISS and r²SCAN"}, "range_of_λ_among_the_hybrids_as_percent_of_its_mean": 19}, "atoms_in_HSE06": {"orbital_that_takes_the_carrier": "By Löwdin's projections at x = 0.5 and one k-point, which can make like atoms differ, it has 42% on O1 (mostly p), 28% on O2 (mostly p) and 11% on O9 (mostly p), and 4% on the half of the atoms that is furthest from the defect.", "bonds_and_near_distances_that_change_most_Å_from_+1_to_0": ["O1–O2 1.445 → 2.718", "Hf4–O1 3.247 → 2.098", "O1–O9 2.61 → 2.18", "Hf5–O1 2.778 → 3.176", "O1–Sr1 2.558 → 2.332", "Hf7–O3 2.333 → 2.141", "Hf6–O2 2.216 → 2.033"], "columns": "atom | place at x = 0, in Å from the defect's middle | move to x = 1, in Å | moments at x = 0 and 1, in μB | Bader charges likewise", "nearest_atoms": ["O1 | 0.12 -1.96 0.40 | 0.47 0.90 0.43 | 0.00 0.43 | -0.69 -1.09", "Sr1 | -0.96 0.32 0.00 | -0.08 0.08 0.03 | 0.00 0.01 | 1.62 1.61", "F1 | 0.20 2.17 -0.70 | 0.01 0.00 -0.02 | 0.00 0.00 | -0.81 -0.81", "O2 | 0.08 -3.03 -0.57 | 0.07 -0.20 -0.18 | 0.00 0.00 | -0.79 -1.36", "Hf1 | 1.95 3.24 -0.39 | 0.01 -0.01 -0.01 | 0.00 0.00 | 2.78 2.78", "Hf2 | 2.01 -2.12 -0.46 | -0.15 0.00 0.07 | 0.00 0.02 | 2.72 2.77", "Hf3 | -0.68 2.75 -2.65 | 0.00 0.00 -0.01 | 0.00 0.00 | 2.78 2.78", "O3 | 2.72 -0.93 1.15 | 0.32 -0.04 0.07 | 0.00 0.00 | -1.42 -1.41", "O4 | -1.89 -1.11 -1.53 | 0.00 0.02 0.02 | 0.00 0.00 | -1.39 -1.40", "O5 | -0.19 1.24 2.03 | 0.01 0.07 0.02 | 0.00 0.00 | -1.35 -1.35", "Hf4 | 1.45 0.22 2.41 | 0.01 -0.04 -0.13 | 0.00 -0.01 | 2.71 2.75", "O6 | -2.35 -1.14 1.30 | 0.00 -0.01 0.00 | 0.00 0.00 | -1.38 -1.38", "O7 | 1.09 3.81 -2.26 | 0.00 0.01 0.00 | 0.00 0.00 | -1.36 -1.36", "O8 | -2.19 1.65 -1.70 | -0.03 0.03 -0.02 | 0.00 0.00 | -1.40 -1.40", "O9 | 0.22 -1.33 2.93 | -0.10 0.01 0.00 | 0.00 0.45 | -1.36 -1.07", "Hf5 | -1.48 -2.48 2.61 | -0.11 -0.04 0.02 | 0.00 0.00 | 2.79 2.77", "Hf6 | -1.16 -4.75 0.08 | 0.08 0.10 -0.06 | 0.00 0.00 | 2.77 2.77", "Hf7 | 3.59 -2.49 2.65 | 0.03 0.02 -0.01 | 0.00 0.00 | 2.77 2.77"]}, "curves_in_HSE06": {"columns": "x | Q in u½Å | the cell's energy in eV above its own minimum, of F_O–Sr_Hf(+1) | of F_O–Sr_Hf(0). Brackets mark a point that the curve leaves out, as one charge's electrons are changing their state there or before it, and a dash one that wasn't obtained.", "points": ["-0.25 | -1.71 | 2.655 | –", "-0.20 | -1.34 | 1.446 | (5.523)", "-0.14 | -0.95 | 0.635 | (4.674)", "-0.09 | -0.60 | 0.226 | (4.215)", "0.00 | 0.00 | 0.000 | (3.763)", "0.10 | 0.68 | 0.198 | 2.906", "0.20 | 1.36 | 0.652 | 1.953", "0.30 | 2.04 | 1.197 | 1.316", "0.40 | 2.72 | 1.710 | 0.954", "0.50 | 3.40 | 2.106 | 0.773", "0.60 | 4.08 | 2.347 | 0.679", "0.70 | 4.76 | 2.430 | 0.529", "0.80 | 5.44 | (2.386) | 0.284", "0.90 | 6.12 | (2.274) | 0.082", "1.00 | 6.80 | (2.198) | 0.000", "1.14 | 7.72 | (2.419) | 0.207", "1.22 | 8.32 | (2.878) | 0.646", "1.31 | 8.93 | (3.714) | 1.455", "1.39 | 9.48 | (4.949) | 2.663"]}, "host_crystal": {"primitive_cell_Å": ["5.1136 0.0000 -0.0068", "0.0000 5.1816 0.0000", "-0.8647 0.0000 5.2237"], "supercell_matrix": [[-1, 2, -1], [1, 2, 1], [2, -1, -1]], "nearest_image_Å": 12.4, "means_over_directions_in_r²SCAN": {"optical_permittivity": 4.55, "static_permittivity": 17.6, "mean_longitudinal_optical_phonon_meV": 83}, "masses_of_one_band_and_valley_in_HSE06": {"electron": {"density_of_states": 1.6, "harmonic_mean": 1.3}, "hole": {"density_of_states": 3.1, "harmonic_mean": 2.7}}}, "notes_on_the_results": {"notes_with_values_in_HSE06_unless_they_name_another_method": ["At the other charge's structure F_O–Sr_Hf(+1) has a lower electronic state than the one whose values are given: by 0.63 eV in HSE06 (net spin 2 μB).", "This F_O–Sr_Hf(0) lies 0.37 eV above the lowest that was found at that charge, and so is metastable. The level between the two charges' lowest states is at 1.16 eV from the valence band's edge.", "F_O–Sr_Hf(0) is never the lowest charge (a negative U), by at least 0.11 eV: +1 and -1 are equal at 1.05 eV from the valence band's edge.", "In HSE06 the relaxation energy of F_O–Sr_Hf(+1) is from a calculated point that the curves leave out, where the carrier has partly spread. The extended curve passes above it, at 2.87 eV, since the spreading lowers that point and the extension can overshoot.", "In HSE06, DD-r²SCAN, HISS and r²SCAN the carrier changes its orbital on the defect between the minima. The curves keep to one orbital, so barriers beyond that change are less sure.", "In HSE06 a curve has a hump between the minima, so the straight line is a poor path, and its barriers, phonon energies and cross-sections may be far off.", "In DD-r²SCAN, HISS and r²SCAN an atom moves by over 0.6 Å, so one straight vibration describes the change only roughly."]}, "run_times": ["HSE06 relaxation and search for lower electronic states in our DFT code, 4 runs (144 atoms): 29 to 70 s each on one H100.", "HSE06 in our DFT code: both charges' relaxations, the points of both curves, and the searches for lower electronic states (144 atoms): 364 s on one H100.", "HSE06 relaxation of the perfect supercell, and band edges in the primitive cell, in our DFT code (144 atoms): 19 s on one H200.", "HSE06 electron–phonon couplings with the band edges in our DFT code (144 atoms): 73 s on one H100.", "DD-r²SCAN in our DFT code: both charges' relaxations, the points of both curves, and the searches for lower electronic states (144 atoms): 558 s on one H100.", "DD-r²SCAN relaxation of the perfect supercell, and band edges in the primitive cell, in our DFT code (144 atoms): 26 s on one H200.", "HISS in our DFT code: both charges' relaxations, the points of both curves, and the searches for lower electronic states (144 atoms): 491 s on one H100.", "HISS relaxation of the perfect supercell, and band edges in the primitive cell, in our DFT code (144 atoms): 49 s on one H200.", "r²SCAN in our DFT code: both charges' relaxations, the points of both curves, and the searches for lower electronic states (144 atoms): 3,403 s on 32 vCPUs (Intel Xeon Platinum 8259CL).", "r²SCAN relaxation of the perfect supercell, and band edges in the primitive cell, in our DFT code (144 atoms): 21 s on 32 vCPUs (AMD EPYC)."]}